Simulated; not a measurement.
{"formula": "Ca2Mg(BO3)2", "space_group": "C2/m", "property": "lattice thermal conductivity", "of": {"temperature_K": 600}, "method": {"name": "the phonons' Boltzmann equation with three-phonon, four-phonon and isotope scattering, and wave-like tunnelling between branches, on forces from r²SCAN", "program": "The DFT code, phono3py 4.13 and FourPhonon 1.3, with our own scripts for the force constants", "known_error": "In our test of r²SCAN near 300 K on 7 crystals with such strongly damped phonons, it was typically a factor of 1.4 from the measured value, and mostly too low."}, "notes": ["The crystal is taken as perfectly ordered, and any mixing of its elements on one kind of site, as in a solid solution, would usually lower the conductivity, and greatly if their masses differ widely.", "The conductivity is a mean over directions, for the perfect lattice as it is at 0 K, whether or not that survives to this temperature.", "The force constants were fitted to the forces in 128 randomly displaced supercells, with Born charges found by perturbation theory with r²SCAN.", "The strongest bonds set the cubic forces' share, which says little of a loosely held atom.", "The carriers' medians are weighted by the heat that each mode carries, and that of the free path needn't be the product of the other two. These medians follow whichever modes still carry the heat, so more scattering can raise them.", "Branches are counted from the lowest at each wavevector.", "The phonons' mesh has 810 wavevectors, and a listed mode's share of the heat is that of all its equivalent wavevectors together. The modes nearest Γ also stand for the longer waves that the mesh misses, so their shares, and those of the lowest frequencies, depend on the mesh. The four-phonon rates are sampled at random, so the lifetime and share of a mode that is scattered mostly that way can be far off.", "Tunnelling between branches is in the conductivity, and is left out of the shares of the heat and of the medians.", "An element's sites are numbered in the order in which the structure lists them.", "Wavevectors q are in the reciprocal axes of the conventional cell.", "The remaining notes are on the crystal's structure and ground state.", "The gap in r²SCAN is typically 20 to 30% too narrow, by our tests."], "caution": "Some of these results are doubtful; see the notes after them.", "values": {"conductivity_W_per_m_K": 2.3, "conductivity_by_axis_W_per_m_K": {"a": 2.3, "b": 2.5, "c": 2.1}, "principal_conductivities_W_per_m_K": [2.0, 2.3, 2.5], "isotopically_pure_conductivity_W_per_m_K": 2.3, "conductivity_in_100_nm_grains_W_per_m_K": 2.1, "conductivity_by_axis_within_one_100_nm_grain_W_per_m_K": {"a": 2.2, "b": 2.4, "c": 1.9}, "frequency_below_which_heat_is_carried_in_100_nm_grains_cm-1": {"50%": 122, "90%": 414}, "percent_of_heat_by_the_lowest_three_branches_in_100_nm_grains": 54, "lattice_thermal_diffusivity_mm2_per_s": 0.66, "isochoric_heat_capacity_MJ_per_m3_K": 3.45, "heat_carriers": {"median_free_path_nm": 1.9, "median_speed_km_per_s": 3.9, "median_lifetime_ps": 0.48, "percent_of_heat_capacity_that_carries_half_the_heat": 1.7}, "frequency_below_which_heat_is_carried_cm-1": {"50%": 109, "90%": 404}, "percent_of_heat_by_frequency_cm-1": {"0 to 100": 48, "100 to 200": 21, "200 to 300": 14, "300 to 400": 8, "400 to 500": 3, "500 to 600": 1, "600 to 700": 1, "700 to 800": 2, "over 800": 3}, "percent_of_heat_by_branch": {"1": 16, "2": 25, "3": 17, "4": 4, "5": 3, "6": 2, "7 to 33": 34}, "modes_that_carry_the_most_heat": [{"branch": 2, "at": "q = (0, 0, 1/9)", "equivalent_wavevectors": 2, "frequency_cm-1": 32, "speed_km_per_s": 4.5, "lifetime_ps": 16, "percent_of_heat": 3.4}, {"branch": 3, "at": "q = (0, 1/9, 0)", "equivalent_wavevectors": 2, "frequency_cm-1": 69, "speed_km_per_s": 8.7, "lifetime_ps": 2.5, "percent_of_heat": 2.2}, {"branch": 3, "at": "q = (0, 0, 1/9)", "equivalent_wavevectors": 2, "frequency_cm-1": 52, "speed_km_per_s": 7.2, "lifetime_ps": 4.1, "percent_of_heat": 2.2}, {"branch": 2, "at": "q = (0, 1/9, 1/9)", "equivalent_wavevectors": 4, "frequency_cm-1": 52, "speed_km_per_s": 5.1, "lifetime_ps": 4.3, "percent_of_heat": 2.1}, {"branch": 3, "at": "q = (1/5, 0, −1/9)", "equivalent_wavevectors": 2, "frequency_cm-1": 68, "speed_km_per_s": 8.4, "lifetime_ps": 2.4, "percent_of_heat": 2.0}, {"branch": 2, "at": "q = (1/5, 0, −1/9)", "equivalent_wavevectors": 2, "frequency_cm-1": 39, "speed_km_per_s": 4.8, "lifetime_ps": 7.1, "percent_of_heat": 1.9}, {"branch": 3, "at": "q = (0, 1/9, 1/9)", "equivalent_wavevectors": 4, "frequency_cm-1": 72, "speed_km_per_s": 7.7, "lifetime_ps": 1.6, "percent_of_heat": 1.8}, {"branch": 2, "at": "q = (0, 1/9, 0)", "equivalent_wavevectors": 2, "frequency_cm-1": 38, "speed_km_per_s": 5.1, "lifetime_ps": 5.0, "percent_of_heat": 1.4}], "heat_capacity_weighted_anharmonic_linewidth_percent_of_frequency": 7.4, "that_linewidth_without_four_phonon_scattering_percent": 4.7, "cubic_forces_at_classical_thermal_displacements_percent_of_harmonic": 19, "four_phonon_percent_of_heat_carrying_phonons_scattering": 27, "tunnelling_percent_of_conductivity": 35}, "structure": {"cell": {"a": 8.684, "b": 5.056, "c": 5.887, "beta": 118.44}, "sites": [["Ca", "4i", 0.2046, 0, 0.6808], ["Mg", "2a", 0, 0, 0], ["B", "4i", 0.4467, 0, 0.24], ["O", "4i", 0.2696, 0, 0.1384], ["O", "8j", 0.0401, 0.2663, 0.2872]], "relaxed_in": "r²SCAN", "starting_structure": "a calculated one, made by putting other elements into a structure from the Materials Project or the Crystallography Open Database and relaxing it with the learned potential PET-OMat"}, "ground_state": {"method": "r²SCAN", "program": "dft", "energy_above_hull_meV_per_atom": 7, "magnetic_order": "none"}, "notes_on_the_results": {"notes": ["The direction of the lowest principal value lies 2° from the normal to a and b.", "The conductivity would be 30% higher without four-phonon scattering, and 1% lower in the relaxation-time approximation.", "Our own correction for the longest sound waves, which phono3py's mesh samples poorly, gives 8% of the conductivity.", "The grains' walls are taken to scatter every phonon. The conductivity in grains includes 0.79 W/(m K) of tunnelling, which was calculated again with the walls' scattering added to the modes' widths. The values by axis within one grain include tunnelling.", "Tunnelling isn't calculated again for the mean values without four-phonon scattering and with one isotope of each element, but is held at 0.79 W/(m K).", "By the fitted force constants, the lowest optical mode at Γ is 106 cm⁻¹, with 89% of its kinetic energy on O (89% on O2); and the lowest mode of the waves that double the cell, at the zone-boundary point q = (1, 0, 0), is 41 cm⁻¹, with 55% of its kinetic energy on O (46% on O2) and 41% on Ca. A mode can be low because its atoms are heavy, so these shares needn't show which atom is held most loosely.", "At 600 K its phonons are strongly damped. Heat then also shifts their frequencies, which is left out, and can change the value by a third or more.", "A separate calculation of its harmonic spectrum, by frozen waves, found no imaginary mode at its own wavevectors."]}, "run_times": {"this_property": ["Drawing of randomly displaced supercells: 3 s on 4 vCPUs (Intel Xeon).", "r²SCAN single point, 118 runs: from 7 s (33 atoms, 6 k-points) to 26 s (55 atoms, 2×2×2 k-mesh) on 4 vCPUs (AMD EPYC), summing to 29 min.", "r²SCAN single point, 14 runs (55 atoms): from 8 s (9 k-points) to 11 s (12 k-points) on 16 vCPUs (AMD EPYC), summing to 2.2 min.", "r²SCAN DFPT permittivity and Born charges with their ground state (11 atoms, 84 k-points, further k-points of its own for the field's response): 9 s on 16 vCPUs (AMD EPYC).", "phono3py and FourPhonon, phonon Boltzmann transport with three-phonon scattering and randomly sampled four-phonon processes, after a fit of force constants to given forces (11 atoms, 810 three-phonon q-points): 6.0 min on 16 vCPUs (AMD EPYC).", "Together these used 4.2 vCPU-hours."]}}